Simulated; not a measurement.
{"material": "amorphous SiO₂/largely crystalline HfO₂ with an oxide layer of 50% Bi and 50% Sc, at 3.6×10¹⁴ cations/cm²", "family": "thinner and thicker dipole layers between amorphous silica and largely crystalline hafnia", "design": {"dopant": "Sc", "codopant": "Bi", "share": 50, "cations": 4}, "added_cations_1e14_per_cm2": {"Bi": 1.81, "Sc": 1.81}, "method": "Learned potentials made this structure. NEP89 quenched the two films, and PET-MAD relaxed them, and then, with every mass set to 25 u, melted the middle of the stack at 5000 K, held it at 3200 K for 4.5 ps, cooled it to 1400 K in 9 ps and then to 100 K, and relaxed it. r²SCAN at 500 eV (PAW, Γ point, dipole correction) then relaxed it for up to 12 steps, towards 0.12 eV/Å. Atoms tagged 0 stayed where the potentials put them, and those tagged 2 moved as one body. The undoped stacks' and crystalline oxides' values were calculated beforehand in the DFT code, with the same PAW files. A threshold shift is the vacuum step of a blank, which is the same stack with a layer of HfO₂, less this stack's. The blank's layer has as many cations as this one. What HSE06 adds to the blank is taken from a blank with eight. No cell was tested for whether bonds still join the silica to the hafnia.", "check_against_measurements": "At this dose the method failed its check. With La, Al and Y, mean shifts from the blank were 0.165 V off, where predicting no shift gives 0.166, though the three came out in the measured order. From the stack with no layer, which wasn't the check's zero, they were 0.05 V off. The measured values were interpolated or scaled from other doses, and the other elements and quantities are unchecked at this one. No measured shift was compared for Bi. Measured with Sc alone, in other stacks: −0.05 V for a whole film of its oxide, with fixed charge taken out (Adachi et al., ECS Transactions 11(4), 157, 2007).", "limits": "There is no silicon channel, gate metal or fixed charge, and the layer was put at the interface by hand. The potentials have no explicit long-range electrostatics. PET-MAD's energies favour large dipoles more than r²SCAN's do, so it probably exaggerates differences between layers. The slab's free faces can set its gap. The melt's height is fixed by an assumed volume for each oxide, which the added thickness mostly repeats.", "note": "This is one small glass. Its step scatters from glass to glass by 0.6 to 1.2 V, depending on the layer, so only the mean of many is a prediction. A state's shares are as the DFT code divides it among the atoms, and another division would give other shares.", "zero_of_the_shifts": "The blank only adds HfO₂ to HfO₂, which should shift nothing, yet its vacuum step lies 0.21 ± 0.05 V from that of the stack with no layer, for an unknown cause. So the zero of these shifts is unsure by about that much, and those from the blank were mostly more negative than the measured ones.", "threshold_shift_of_all_cells_V": {"mean": -0.332, "standard_error": 0.062, "cells": 126, "mean_from_the_stack_with_no_layer": -0.119}, "r2SCAN": {"vacuum_step_hafnia_less_silica_eV": -0.913, "slab_gap_eV": 3.699, "highest_filled_state_shares": {"O": 0.95, "Si": 0.0, "Hf": 0.05, "Sc": 0.0, "Bi": 0.0}, "lowest_empty_state_shares": {"O": 0.42, "Si": 0.03, "Hf": 0.04, "Sc": 0.01, "Bi": 0.5}, "threshold_shift_V": 0.152, "largest_force_left_eV_per_angstrom": 2.544, "dopants": {"Bi": {"effective_coordination_number": 3.92, "oxygen_bond_angstrom": 2.21, "share_of_its_oxygens_on_Si": 0.89, "share_of_its_oxygens_on_Hf": 0.33}, "Sc": {"effective_coordination_number": 4.75, "oxygen_bond_angstrom": 2.04, "share_of_its_oxygens_on_Si": 0.55, "share_of_its_oxygens_on_Hf": 0.73}}, "Si_O_Si_bridges": 41, "oxygens_on_one_Si": 14, "O_O_bonds": 0}, "structure_from_the_learned_potentials": {"cell_angstrom": [10.5, 10.5, 28.0], "elements": "O Si O O O Si Si Si Si O O Si O O Si O O Si O O O Si O O O O O Si Si Si O O O O O Si O Si O Si O O O Si Si O O O Si Si O O Si O Si O O O O O O Si O O Si O O O O O O Si Hf O O Hf O Hf O Hf O O Hf O Hf O O O O O Hf Hf Hf O O Hf O O O Hf O Hf O Hf O O O O Hf Hf Hf Hf O Hf O O O Hf O O O O O Hf O Hf O O O O Hf O O O O Hf O O O O O Hf O O Sc Sc O Bi O O O Bi O O", "tags": "0001011010000111101011011110001101000101110000011001111010000110010101112222112111222211111122212211222211112211122221122121221111122111212222111111111111", "positions_angstrom": [[9.705, 2.914, 5.525], [5.353, 4.503, 6.936], [2.316, 9.972, 6.05], [6.286, 4.063, 11.093], [0.91, 6.389, 7.865], [9.234, 7.299, 12.363], [2.152, 10.054, 12.034], [0.956, 6.766, 6.266], [1.788, 7.219, 11.86], [6.154, 0.969, 8.131], [7.594, 1.298, 5.963], [10.492, 2.656, 8.675], [0.578, 3.699, 7.58], [7.352, 8.919, 9.939], [4.172, 1.95, 11.756], [1.597, 7.301, 10.253], [1.719, 10.021, 10.501], [9.18, 1.547, 6.301], [5.196, 9.953, 10.294], [6.654, 5.392, 6.556], [0.817, 4.041, 12.232], [1.014, 0.638, 14.465], [1.204, 1.643, 9.053], [7.321, 0.083, 11.909], [8.837, 8.608, 13.319], [3.279, 0.671, 12.225], [9.728, 0.328, 10.216], [7.882, 5.614, 7.562], [3.874, 9.891, 6.586], [2.011, 6.292, 9.051], [0.319, 7.076, 12.561], [6.441, 6.382, 10.157], [5.508, 2.968, 6.419], [2.669, 5.877, 12.181], [10.183, 0.298, 5.952], [0.75, 9.684, 6.515], [4.953, 0.424, 5.883], [7.712, 7.4, 9.774], [9.308, 1.839, 7.9], [2.194, 4.451, 11.475], [1.036, 2.227, 14.153], [3.311, 3.336, 11.768], [0.666, 5.363, 5.443], [6.073, 1.426, 6.565], [3.725, 6.947, 6.748], [9.153, 5.271, 6.717], [5.13, 4.514, 8.557], [2.095, 4.842, 9.864], [0.001, 3.229, 13.398], [10.303, 4.247, 6.258], [4.221, 5.457, 6.291], [9.85, 3.31, 9.971], [0.664, 0.148, 9.476], [8.966, 7.149, 10.768], [6.315, 4.76, 9.674], [3.804, 10.355, 8.15], [2.242, 0.184, 15.326], [2.442, 7.147, 5.812], [4.506, 8.368, 6.511], [0.769, 9.697, 8.148], [0.193, 8.203, 6.049], [6.441, 9.425, 11.202], [6.124, 8.215, 12.261], [7.91, 7.113, 8.212], [4.909, 0.551, 9.1], [2.581, 8.52, 12.404], [7.689, 4.542, 8.783], [4.558, 1.796, 10.138], [3.37, 6.848, 8.345], [9.398, 2.219, 12.623], [8.137, 6.27, 13.059], [5.995, 2.03, 14.466], [0.877, 6.54, 22.118], [0.869, 2.538, 20.55], [0.877, 5.064, 20.735], [4.375, 1.286, 22.131], [6.18, 6.416, 14.887], [0.82, 7.465, 18.367], [2.626, 5.39, 22.551], [1.041, 2.454, 18.45], [7.861, 4.118, 16.928], [6.036, 3.612, 14.871], [6.124, 3.95, 21.024], [6.127, 0.138, 22.557], [0.873, 1.283, 22.13], [7.873, 10.317, 20.736], [6.205, 8.92, 18.856], [2.656, 3.777, 18.944], [9.477, 8.981, 18.811], [4.279, 3.782, 16.882], [5.897, 4.991, 16.393], [4.403, 2.537, 18.454], [7.875, 6.539, 22.121], [4.372, 7.787, 20.543], [0.875, 10.318, 20.729], [9.817, 4.847, 16.464], [2.624, 2.58, 22.505], [7.87, 2.54, 20.545], [0.437, 0.764, 17.74], [7.765, 7.582, 14.833], [6.127, 7.829, 22.498], [7.874, 1.288, 22.129], [4.376, 10.314, 20.742], [2.625, 3.948, 21.029], [6.106, 3.77, 18.91], [10.019, 0.206, 15.065], [2.619, 8.9, 18.88], [2.859, 1.316, 18.207], [6.125, 9.201, 21.026], [9.624, 9.204, 21.015], [6.145, 10.364, 17.093], [2.632, 5.075, 17.277], [9.642, 3.341, 18.819], [4.376, 6.534, 22.126], [2.619, 7.832, 22.496], [9.617, 2.584, 22.507], [7.871, 7.789, 20.536], [9.624, 10.066, 16.996], [2.627, 6.441, 18.721], [9.626, 5.395, 22.549], [4.374, 5.063, 20.735], [5.371, 1.122, 15.717], [9.625, 7.835, 22.486], [4.392, 7.671, 18.292], [4.372, 2.536, 20.546], [2.624, 9.2, 21.021], [6.33, 6.468, 17.913], [1.036, 3.642, 16.872], [0.981, 6.119, 16.753], [7.433, 1.281, 14.35], [7.912, 7.536, 18.448], [9.626, 0.14, 22.546], [6.125, 5.388, 22.549], [9.532, 6.356, 18.455], [8.926, 6.57, 15.872], [7.756, 2.657, 18.373], [2.62, 0.138, 22.55], [8.114, 0.919, 17.372], [7.874, 5.067, 20.733], [0.877, 7.789, 20.532], [6.122, 2.581, 22.5], [9.623, 3.952, 21.03], [5.93, 1.251, 18.489], [0.765, 8.81, 16.9], [2.435, 10.11, 17.192], [8.726, 0.332, 13.354], [5.271, 1.997, 12.957], [8.376, 1.971, 10.643], [4.42, 9.242, 17.0], [4.154, 6.296, 16.704], [7.691, 8.903, 16.496], [5.982, 6.0, 12.555], [0.877, 10.416, 12.985], [9.904, 4.181, 14.572]]}, "structure_after_r2SCAN": {"cell_angstrom": [10.5, 10.5, 28.0], "elements": "O Si O O O Si Si Si Si O O Si O O Si O O Si O O O Si O O O O O Si Si Si O O O O O Si O Si O Si O O O Si Si O O O Si Si O O Si O Si O O O O O O Si O O Si O O O O O O Si Hf O O Hf O Hf O Hf O O Hf O Hf O O O O O Hf Hf Hf O O Hf O O O Hf O Hf O Hf O O O O Hf Hf Hf Hf O Hf O O O Hf O O O O O Hf O Hf O O O O Hf O O O O Hf O O O O O Hf O O Sc Sc O Bi O O O Bi O O", "tags": "0001011010000111101011011110001101000101110000011001111010000110010101112222112111222211111122212211222211112211122221122121221111122111212222111111111111", "positions_angstrom": [[9.705, 2.914, 5.525], [5.353, 4.503, 6.936], [2.316, 9.972, 6.05], [6.349, 3.879, 10.987], [0.91, 6.389, 7.865], [9.253, 7.351, 12.259], [2.209, 9.996, 11.903], [0.956, 6.766, 6.266], [1.772, 7.177, 11.881], [6.154, 0.969, 8.131], [7.594, 1.298, 5.963], [10.492, 2.656, 8.675], [0.578, 3.699, 7.58], [7.37, 8.834, 10.183], [3.985, 1.952, 11.61], [1.595, 7.268, 10.272], [1.846, 9.964, 10.352], [9.18, 1.547, 6.301], [5.213, 9.947, 10.269], [6.654, 5.392, 6.556], [0.483, 4.31, 11.96], [0.92, 0.965, 13.977], [1.204, 1.643, 9.053], [7.172, 0.389, 11.769], [8.842, 8.789, 12.99], [3.402, 0.537, 12.123], [9.752, 0.307, 10.184], [7.882, 5.614, 7.562], [3.874, 9.891, 6.586], [2.011, 6.292, 9.051], [0.311, 7.104, 12.584], [6.433, 6.336, 10.185], [5.508, 2.968, 6.419], [2.592, 5.787, 12.174], [10.183, 0.298, 5.952], [0.75, 9.684, 6.515], [4.953, 0.424, 5.883], [7.706, 7.332, 9.803], [9.308, 1.839, 7.9], [1.987, 4.455, 11.379], [0.82, 2.54, 13.695], [2.939, 3.19, 11.657], [0.666, 5.363, 5.443], [6.073, 1.426, 6.565], [3.725, 6.947, 6.748], [9.153, 5.271, 6.717], [5.13, 4.514, 8.557], [2.075, 4.826, 9.78], [-0.339, 3.504, 13.122], [10.303, 4.247, 6.258], [4.221, 5.457, 6.291], [9.808, 3.285, 9.944], [0.694, 0.137, 9.464], [9.042, 7.014, 10.675], [6.321, 4.766, 9.66], [3.804, 10.355, 8.15], [2.21, 0.677, 14.818], [2.442, 7.147, 5.812], [4.506, 8.368, 6.511], [0.769, 9.697, 8.148], [0.193, 8.203, 6.049], [6.395, 9.501, 11.323], [6.176, 8.581, 12.65], [7.91, 7.113, 8.212], [4.909, 0.551, 9.1], [2.564, 8.487, 12.396], [7.689, 4.542, 8.783], [4.487, 1.826, 10.048], [3.37, 6.848, 8.345], [8.975, 2.449, 12.506], [8.111, 6.393, 13.001], [5.679, 2.338, 14.279], [0.79, 6.965, 21.474], [0.782, 2.963, 19.906], [0.79, 5.488, 20.091], [4.288, 1.711, 21.487], [5.989, 6.58, 14.592], [0.728, 7.88, 17.779], [2.54, 5.814, 21.907], [0.982, 2.886, 17.837], [7.688, 4.446, 16.406], [6.084, 3.953, 14.277], [6.038, 4.374, 20.38], [6.04, 0.562, 21.913], [0.787, 1.708, 21.486], [7.786, 10.741, 20.092], [6.169, 9.383, 18.168], [2.608, 4.193, 18.284], [9.396, 9.302, 18.185], [4.145, 4.327, 16.225], [5.809, 5.439, 16.255], [4.319, 2.875, 17.68], [7.789, 6.964, 21.477], [4.285, 8.212, 19.899], [0.788, 10.743, 20.085], [9.637, 5.274, 16.154], [2.537, 3.004, 21.861], [7.784, 2.964, 19.901], [0.35, 1.194, 17.148], [7.337, 8.008, 14.236], [6.041, 8.254, 21.854], [7.788, 1.712, 21.485], [4.289, 10.739, 20.098], [2.538, 4.372, 20.385], [5.931, 4.202, 18.19], [9.92, 0.567, 14.578], [2.546, 9.311, 18.27], [2.733, 1.713, 17.716], [6.038, 9.626, 20.382], [9.538, 9.628, 20.371], [6.108, 10.827, 16.521], [2.504, 5.56, 16.68], [9.555, 3.81, 18.13], [4.289, 6.959, 21.482], [2.532, 8.257, 21.852], [9.531, 3.008, 21.863], [7.784, 8.214, 19.892], [9.563, 10.441, 16.486], [2.45, 6.851, 18.167], [9.54, 5.819, 21.905], [4.288, 5.488, 20.092], [4.915, 1.93, 15.658], [9.539, 8.259, 21.842], [4.291, 8.184, 17.73], [4.285, 2.96, 19.902], [2.537, 9.625, 20.377], [6.159, 6.865, 17.635], [0.929, 4.116, 16.301], [0.782, 6.588, 16.135], [6.84, 1.179, 14.508], [7.888, 7.867, 17.681], [9.54, 0.564, 21.902], [6.039, 5.812, 21.905], [9.507, 6.663, 18.041], [8.321, 7.025, 15.787], [7.647, 3.001, 17.82], [2.534, 0.562, 21.906], [8.095, 1.324, 16.874], [7.788, 5.491, 20.089], [0.791, 8.213, 19.888], [6.035, 3.005, 21.856], [9.537, 4.376, 20.386], [5.927, 1.669, 18.013], [0.722, 9.243, 16.313], [2.372, 10.548, 16.64], [8.37, 0.638, 13.29], [5.072, 2.227, 12.787], [8.264, 1.88, 10.322], [4.364, 9.75, 16.396], [4.052, 6.83, 16.255], [7.582, 9.407, 15.825], [6.066, 5.305, 12.785], [0.88, 10.564, 12.633], [9.596, 4.463, 14.285]]}, "run_times": ["melt and quench of 2 cells with the learned potential PET-MAD, 64 runs (154 atoms): 2,175 to 4,203 s each on 4 vCPUs (AMD EPYC, Intel Xeon).", "r²SCAN relaxation, 128 runs (154 atoms): 75 to 1,168 s each on 16 vCPUs (AMD EPYC, Intel Xeon).", "HSE06 single point, 4 runs (154 atoms): 345 to 671 s each on 16 vCPUs (AMD EPYC, Intel Xeon)."]}